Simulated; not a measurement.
{"title": "The resistivity that PtAl's own point defects add", "method": "Plane-wave PAW DFT, at 570 eV with a Fermi–Dirac smearing of 0.1 eV. In a small cell of 64 sites, r²SCAN relaxed each defect from one or more shaken starts with no symmetry, and the lowest end was searched for lower electronic and magnetic states in each functional but LAK, which is run without spin, and only where r²SCAN finds no moment. A moment that gains under 0.01 eV is dropped. That form, and up to two within 0.2 eV of it, were then relaxed with their symmetry held in a large cell of 216 sites at the crystal's own lattice, which chose between them. The resistivity is that of a lone defect in the infinite metal, to all orders in the large cell's self-consistent potential (on 3×3×3 k-points), and is averaged over its equivalent sites and orientations. One at.% is one defect for each 100 of the crystal's atoms. PBEsol, RPBE and LAK take the same structure, scaled to their own volume of the crystal. It's the cold, dilute limit, with no phonons, clusters or Kondo effect, and with no spin–orbit coupling unless that is named.", "our tests": "In our r²SCAN tests on about ten symmetric defects in six good metals, a denser mesh or a smearing of 0.04 eV changed the resistivity by at most 2%, and a cell of half the size by at most 4% (or 5% for one very weak scatterer). On 28 impurities' places, about twice as many fresh starts of the same kinds found nothing lower by more than about 0.01 eV, but other kinds of start often did. The functionals' spread is no bound on the error.", "lab check": "This method passed its lab check on elemental metals. The main method differed from the measured residual resistivities of 67 solutes and vacancies, in 12 elemental metals, by 30% on average, where our limit for passing is 35%. The 6 vacancies were off by a factor of 1.6 on average (5 too high), and the 12 solutes in cobalt by a factor of 1.6 on average (11 too low). The worst was a magnetic solute, too low by a factor of 4.9 in r²SCAN, but within a quarter in three other functionals. The main method differed from 6 less certain values, among them Ru's only two, by a factor of 2.3 on average. We found no measurement for Rh, Ir or a compound.", "host": {"formula": "PtAl", "structure": "B20", "space group": "P2_13 (198)", "a, b and c in r²SCAN, Å": [4.88, 4.88, 4.88]}, "defects": [{"defect": "Al begun between the sites, with a host atom displaced", "the added resistivity in the dilute limit, in µΩ·cm per at.%, as a mean over directions": {"r²SCAN": 67.6, "PBEsol": 66.3, "RPBE": 50.7, "LAK": 71.1}, "the methods' range, as % of their mean": 32, "that resistivity from the small cell, in r²SCAN": {"relaxed": 82.3, "relaxed, with spin–orbit coupling": 88.8}, "the relaxed defect, in r²SCAN": {"nearest atoms' distances from it, Å (and those of their sites in the perfect crystal)": ["1 Pt at 2.31 (0.34)", "1 Al at 2.50 (2.29)", "3 Al at 2.68 (2.51)", "3 Pt at 2.68 (2.84)"], "largest move of a host atom, Å": 1.97, "swelling of the crystal at a fixed number of sites, Å³, from the stress": 26.3}, "search": {"starts": 7, "of which ended in this form": 2, "next lowest ends, in r²SCAN": [{"eV higher, in the small cell": 0.32, "nearest atoms": {"Pt": 5, "Al": 4}, "shortest distance, Å": 2.37}, {"eV higher, in the small cell": 0.33, "nearest atoms": {"Pt": 4, "Al": 3}, "shortest distance, Å": 2.33}, {"eV higher, in the small cell": 0.58, "nearest atoms": {"Pt": 4, "Al": 3}, "shortest distance, Å": 2.24}]}, "doubts": ["Some of these results are doubtful; see the notes after them."], "notes_on_the_results": {"doubts": ["Defects add very much in this crystal, as they do in semimetals. The value is only the slope at vanishing concentration, with the pure, cold crystal's Fermi level. A whole at.% would shift and blur the bands, and may add far less, as it may at room temperature.", "The small cell's value is 22% higher, so the large one's may not have converged.", "A host atom has moved 1.97 Å from its site, so the name says only how the defect began, and the method is less reliable for it.", "Its r²SCAN energy of formation is about 0.5 eV lower than in the small cell, and so may not have converged.", "In r²SCAN, PBEsol and LAK the program warns that the defect's disturbance fills the supercell."]}}, {"defect": "Pt between the sites", "the added resistivity in the dilute limit, in µΩ·cm per at.%, as a mean over directions": {"r²SCAN": 71.2, "PBEsol": 70.2, "RPBE": 76.4, "LAK": 73.0}, "the methods' range, as % of their mean": 9, "that resistivity from the small cell, in r²SCAN": {"relaxed": 51.4, "relaxed, with spin–orbit coupling": 84.3}, "the relaxed defect, in r²SCAN": {"nearest atoms' distances from it, Å (and those of their sites in the perfect crystal)": ["3 Al at 2.26 (1.76)", "1 Pt at 2.57 (2.17)", "3 Pt at 2.68 (2.45)"], "largest move of a host atom, Å": 0.54, "swelling of the crystal at a fixed number of sites, Å³, from the stress": 27.6, "Bader charge, e": -1.82, "host atoms' median Bader charges, e": {"Al": 2.22, "Pt": -2.21}}, "search": {"starts": 4, "of which ended in this form": 4}, "doubts": ["Some of these results are doubtful; see the notes after them."], "notes_on_the_results": {"doubts": ["Defects add very much in this crystal, as they do in semimetals. The value is only the slope at vanishing concentration, with the pure, cold crystal's Fermi level. A whole at.% would shift and blur the bands, and may add far less, as it may at room temperature.", "The small cell's value is 28% lower, so the large one's may not have converged.", "Spin–orbit coupling, which these values lack, raises the small cell's by 64%.", "In r²SCAN, PBEsol and LAK the program warns that the defect's disturbance fills the supercell."]}}, {"defect": "a vacancy on the Al site", "the added resistivity in the dilute limit, in µΩ·cm per at.%, as a mean over directions": {"r²SCAN": 206.0, "PBEsol": 208.0, "RPBE": 108.0, "LAK": 212.0}, "the methods' range, as % of their mean": 57, "that resistivity from the small cell, in r²SCAN": {"relaxed": 212.0, "with the host's atoms left on their sites": 245.0, "relaxed, with spin–orbit coupling": 148.0}, "the relaxed defect, in r²SCAN": {"nearest atoms' distances from the empty site, Å (and those of their sites in the perfect crystal)": ["1 Pt at 2.58 (2.63)", "3 Pt at 2.59 (2.60)", "3 Pt at 2.65 (2.61)", "3 Al at 2.94 (3.02)", "3 Al at 2.95 (3.02)"], "largest move of a host atom, Å": 0.08, "swelling of the crystal at a fixed number of sites, Å³, from the stress": -5.0}, "search": {"starts": 1}, "doubts": ["Some of these results are doubtful; see the notes after them."], "notes_on_the_results": {"doubts": ["Defects add very much in this crystal, as they do in semimetals. The value is only the slope at vanishing concentration, with the pure, cold crystal's Fermi level. A whole at.% would shift and blur the bands, and may add far less, as it may at room temperature.", "Spin–orbit coupling, which these values lack, lowers the small cell's by 30%."]}}, {"defect": "a vacancy on the Pt site", "the added resistivity in the dilute limit, in µΩ·cm per at.%, as a mean over directions": {"r²SCAN": 40.4, "PBEsol": 38.6, "RPBE": 44.1, "LAK": 42.4}, "the methods' range, as % of their mean": 13, "that resistivity from the small cell, in r²SCAN": {"relaxed": 35.2, "with the host's atoms left on their sites": 32.3, "relaxed, with spin–orbit coupling": 49.2}, "the relaxed defect, in r²SCAN": {"nearest atoms' distances from the empty site, Å (and those of their sites in the perfect crystal)": ["1 Al at 2.52 (2.63)", "3 Al at 2.55 (2.60)", "3 Al at 2.63 (2.61)", "3 Pt at 2.92 (3.02)", "3 Pt at 2.97 (3.02)"], "largest move of a host atom, Å": 0.11, "swelling of the crystal at a fixed number of sites, Å³, from the stress": -4.3}, "search": {"starts": 1}, "doubts": ["Some of these results are doubtful; see the notes after them."], "notes_on_the_results": {"doubts": ["Defects add very much in this crystal, as they do in semimetals. The value is only the slope at vanishing concentration, with the pure, cold crystal's Fermi level. A whole at.% would shift and blur the bands, and may add far less, as it may at room temperature.", "Spin–orbit coupling, which these values lack, raises the small cell's by 40%."]}}, {"defect": "Al on the Pt site", "the added resistivity in the dilute limit, in µΩ·cm per at.%, as a mean over directions": {"r²SCAN": 53.9, "PBEsol": 52.4, "RPBE": 31.7, "LAK": 57.0}, "the methods' range, as % of their mean": 52, "that resistivity from the small cell, in r²SCAN": {"relaxed": 71.6, "with the host's atoms left on their sites": 84.3, "relaxed, with spin–orbit coupling": 65.6}, "the relaxed defect, in r²SCAN": {"nearest atoms' distances from it, Å (and those of their sites in the perfect crystal)": ["1 Al at 2.66 (2.56)", "3 Al at 2.73 (2.58)", "3 Al at 2.83 (2.67)", "3 Pt at 2.85 (2.98)", "3 Pt at 2.86 (3.04)"], "largest move of a host atom, Å": 0.19, "distance from the site's middle, Å": 0.07, "swelling of the crystal at a fixed number of sites, Å³, from the stress": 3.5}, "search": {"starts": 1}, "doubts": ["Some of these results are doubtful; see the notes after them."], "notes_on_the_results": {"doubts": ["Defects add very much in this crystal, as they do in semimetals. The value is only the slope at vanishing concentration, with the pure, cold crystal's Fermi level. A whole at.% would shift and blur the bands, and may add far less, as it may at room temperature.", "The small cell's value is 33% higher, so the large one's may not have converged.", "Its r²SCAN energy of formation is about 0.3 eV lower than in the small cell, and so may not have converged.", "In r²SCAN, PBEsol and LAK the program warns that the defect's disturbance fills the supercell."]}}, {"defect": "Pt on the Al site", "the added resistivity in the dilute limit, in µΩ·cm per at.%, as a mean over directions": {"r²SCAN": 59.5, "PBEsol": 55.9, "RPBE": 68.2, "LAK": 66.5}, "the methods' range, as % of their mean": 20, "that resistivity from the small cell, in r²SCAN": {"relaxed": 72.8, "with the host's atoms left on their sites": 49.5, "relaxed, with spin–orbit coupling": 101.0}, "the relaxed defect, in r²SCAN": {"nearest atoms' distances from it, Å (and those of their sites in the perfect crystal)": ["3 Pt at 2.73 (2.57)", "3 Pt at 2.76 (2.63)", "1 Pt at 2.78 (2.67)", "3 Al at 2.89 (3.00)", "3 Al at 2.94 (3.04)"], "largest move of a host atom, Å": 0.16, "swelling of the crystal at a fixed number of sites, Å³, from the stress": 4.3, "Bader charge, e": -0.65, "host atoms' median Bader charges, e": {"Al": 2.21, "Pt": -2.21}}, "search": {"starts": 1}, "doubts": ["Some of these results are doubtful; see the notes after them."], "notes_on_the_results": {"doubts": ["Defects add very much in this crystal, as they do in semimetals. The value is only the slope at vanishing concentration, with the pure, cold crystal's Fermi level. A whole at.% would shift and blur the bands, and may add far less, as it may at room temperature.", "The small cell's value is 22% higher, so the large one's may not have converged.", "Spin–orbit coupling, which these values lack, raises the small cell's by 39%."]}}], "off its composition": {"about": "The host's chemical potentials are those of dilute vacancies and antisites (and of any self-interstitials that were calculated) at a low temperature. An excess is held by the commonest of them, as long as that has under 2% of its sites at 400 °C. Near that limit, or near a switch, several defects share it. In our tests the given value was then up to 45% off at that limit, and up to severalfold or more at a switch. No second phase is allowed for, so a real compound may not get that far off its composition.", "energies of formation at the exact composition, eV": {"Al begun between the sites, with a host atom displaced": {"r²SCAN": 4.8, "PBEsol": 4.79, "RPBE": 4.31}, "Pt between the sites": {"r²SCAN": 4.29, "PBEsol": 4.3, "RPBE": 3.83}, "a vacancy on the Al site": {"r²SCAN": 1.66, "PBEsol": 1.83, "RPBE": 1.49}, "a vacancy on the Pt site": {"r²SCAN": 1.56, "PBEsol": 1.56, "RPBE": 1.41}, "Al on the Pt site": {"r²SCAN": 2.38, "PBEsol": 2.26, "RPBE": 2.13}, "Pt on the Al site": {"r²SCAN": 1.56, "PBEsol": 1.56, "RPBE": 1.41}}, "an excess of Pt": {"is held by": {"r²SCAN": "Pt on the Al site", "PBEsol": "Pt on the Al site", "RPBE": "Pt on the Al site"}, "added resistivity in the dilute limit, µΩ·cm for each at.% more Pt": {"r²SCAN": 59.5, "PBEsol": 55.9, "RPBE": 68.2}, "doubt": "Defects add very much in this crystal, as they do in semimetals. The value is only the slope at vanishing concentration, with the pure, cold crystal's Fermi level. A whole at.% would shift and blur the bands, and may add far less, as it may at room temperature."}, "the switch for Al": "As the excess grows another defect takes it over, unless a second phase forms first. In equilibrium at 400 °C, with no vibrations, the fraction of their sites that each has at that switch is about 3e-06 in r²SCAN, 3e-07 in PBEsol and 6e-06 in RPBE.", "an excess of Al, below the switch": {"is held by": {"r²SCAN": "a vacancy on the Pt site", "PBEsol": "a vacancy on the Pt site", "RPBE": "a vacancy on the Pt site"}, "added resistivity in the dilute limit, µΩ·cm for each at.% more Al": {"r²SCAN": 80.8, "PBEsol": 77.2, "RPBE": 88.2}, "doubt": "Defects add very much in this crystal, as they do in semimetals. The value is only the slope at vanishing concentration, with the pure, cold crystal's Fermi level. A whole at.% would shift and blur the bands, and may add far less, as it may at room temperature."}, "an excess of Al, above the switch": {"is held by": {"r²SCAN": "Al on the Pt site", "PBEsol": "Al on the Pt site", "RPBE": "Al on the Pt site"}, "added resistivity in the dilute limit, µΩ·cm for each at.% more Al": {"r²SCAN": 53.9, "PBEsol": 52.4, "RPBE": 31.7}, "doubt": "Defects add very much in this crystal, as they do in semimetals. The value is only the slope at vanishing concentration, with the pure, cold crystal's Fermi level. A whole at.% would shift and blur the bands, and may add far less, as it may at room temperature."}}, "series": ["The resistivity of compounds for wiring that are off their composition (those whose own defects typically add over 60 µΩ·cm per at.%)", "The resistivity of self-interstitials in conductors for wiring (those whose own defects typically add over 60 µΩ·cm per at.%)", "The resistivity of vacancies in conductors for wiring (those whose own defects typically add over 60 µΩ·cm per at.%)", "The resistivity of antisites in conductors for wiring (those whose own defects typically add over 60 µΩ·cm per at.%)"], "structures, in r²SCAN": {"crystal": {"primitive vectors, Å": [[4.8798, 0.0, 0.0], [0.0, 4.8798, 0.0], [0.0, 0.0, 4.8798]], "atoms, Å": ["Al 4.1192 4.1192 4.1192", "Al 3.2006 0.7606 1.6793", "Al 1.6793 3.2006 0.7606", "Al 0.7606 1.6793 3.2006", "Pt 0.756 0.756 0.756", "Pt 1.684 4.1239 3.1959", "Pt 3.1959 1.684 4.1239", "Pt 4.1239 3.1959 1.684"], "supercell, in primitive vectors": [[3, 0, 0], [0, 3, 0], [0, 0, 3]]}, "Al begun between the sites, with a host atom displaced": {"place in the crystal, Å": [-0.562, 3.001, 1.878], "nearest atoms, from there": ["Al 0 0 0", "Pt -1.332 1.332 -1.332", "Al 1.441 -1.441 1.441", "Pt 1.272 -2.093 -1.082", "Pt 2.093 1.082 1.272", "Pt -1.082 -1.272 2.093", "Al 2.398 0.241 -1.18", "Al -0.241 1.18 2.398", "Al -1.18 -2.398 -0.241", "Pt 1.311 2.619 -1.122", "Pt -2.619 1.122 1.311", "Pt -1.122 -1.311 -2.619", "Al -3.137 -0.059 -1.247", "Al 0.059 1.247 -3.137", "Al -1.247 3.137 0.059", "Al 1.328 -1.308 -3.571", "Al 1.308 3.571 1.328", "Al -3.571 -1.328 1.308", "Al 3.769 -2.231 -0.194", "Al 2.231 0.194 3.769", "Al -0.194 -3.769 2.231", "Pt 2.406 1.112 -3.623", "Pt -3.623 -2.406 -1.112", "Pt -1.112 3.623 2.406", "Al 3.733 2.643 -0.181", "Al -2.643 0.181 3.733", "Al -0.181 -3.733 -2.643"]}, "Pt between the sites": {"place in the crystal, Å": [-0.433, 0.433, 2.873], "nearest atoms, from there": ["Pt 0 0 0", "Al 1.646 1.527 0.271", "Al -1.527 0.271 -1.646", "Al -0.271 -1.646 1.527", "Pt -1.486 1.486 1.486", "Pt 1.339 0.395 -2.285", "Pt 2.285 -1.339 0.395", "Pt -0.395 -2.285 -1.339", "Pt 1.208 0.342 2.729", "Pt -0.342 2.729 -1.208", "Pt -2.729 -1.208 0.342", "Al 2.097 -2.097 -2.097", "Al 3.681 0.297 -1.205", "Al 1.205 -3.681 0.297", "Al -0.297 -1.205 -3.681", "Al -0.323 3.695 1.225", "Al -3.695 1.225 0.323", "Al -1.225 0.323 3.695", "Al 2.136 2.842 -2.155", "Al 2.155 -2.136 2.842", "Al -2.842 -2.155 -2.136", "Pt 3.789 1.226 1.307", "Pt -1.226 1.307 -3.789", "Pt -1.307 -3.789 1.226", "Pt 2.175 3.85 0.333", "Pt -3.85 0.333 -2.175", "Pt -0.333 -2.175 3.85"]}, "a vacancy on the Al site": {"place in the crystal, Å": [4.119, 4.119, 4.119], "nearest atoms, from there": ["Pt 1.487 1.487 1.487", "Pt -2.426 0.012 -0.902", "Pt -0.902 -2.426 0.012", "Pt 0.012 -0.902 -2.426", "Pt 0.043 -0.927 2.48", "Pt -0.927 2.48 0.043", "Pt 2.48 0.043 -0.927", "Al -2.366 -0.896 1.494", "Al -0.896 1.494 -2.366", "Al 1.494 -2.366 -0.896", "Al -0.89 1.479 2.398", "Al 2.398 -0.89 1.479", "Al 1.479 2.398 -0.89", "Pt -3.352 1.516 1.512", "Pt 1.512 -3.352 1.516", "Pt 1.516 1.512 -3.352", "Al -0.908 -3.323 -2.421", "Al -2.421 -0.908 -3.323", "Al -3.323 -2.421 -0.908", "Al -0.914 -3.339 2.432", "Al -3.339 2.432 -0.914", "Al 2.432 -0.914 -3.339", "Pt -2.429 0.003 3.953", "Pt 0.003 3.953 -2.429", "Pt 3.953 -2.429 0.003"]}, "a vacancy on the Pt site": {"place in the crystal, Å": [0.756, 0.756, 0.756], "nearest atoms, from there": ["Al -1.456 -1.456 -1.456", "Al -0.025 0.881 -2.392", "Al 0.881 -2.392 -0.025", "Al -2.392 -0.025 0.881", "Al 2.468 0.002 0.908", "Al 0.908 2.468 0.002", "Al 0.002 0.908 2.468", "Pt 2.361 0.929 -1.452", "Pt 0.929 -1.452 2.361", "Pt -1.452 2.361 0.929", "Pt 0.919 -1.479 -2.406", "Pt -2.406 0.919 -1.479", "Pt -1.479 -2.406 0.919", "Al 3.343 -1.504 -1.506", "Al -1.506 3.343 -1.504", "Al -1.504 -1.506 3.343", "Pt 0.923 3.365 2.439", "Pt 2.439 0.923 3.365", "Pt 3.365 2.439 0.923", "Pt 0.919 3.362 -2.446", "Pt 3.362 -2.446 0.919", "Pt -2.446 0.919 3.362"]}, "Al on the Pt site": {"place in the crystal, Å": [0.756, 0.756, 0.756], "nearest atoms, from there": ["Al -0.04 -0.04 -0.04", "Al -1.574 -1.574 -1.574", "Al 0 0.964 -2.577", "Al 0.964 -2.577 0", "Al -2.577 0 0.964", "Al 2.592 0.012 0.985", "Al 0.985 2.592 0.012", "Al 0.012 0.985 2.592", "Pt 2.289 0.913 -1.394", "Pt 0.913 -1.394 2.289", "Pt -1.394 2.289 0.913", "Pt 0.889 -1.468 -2.321", "Pt -2.321 0.889 -1.468", "Pt -1.468 -2.321 0.889", "Al 3.361 -1.522 -1.497", "Al -1.497 3.361 -1.522", "Al -1.522 -1.497 3.361", "Pt 0.931 3.386 -2.461", "Pt 3.386 -2.461 0.931", "Pt -2.461 0.931 3.386", "Pt 0.928 3.389 2.464", "Pt 2.464 0.928 3.389", "Pt 3.389 2.464 0.928", "Al 2.433 -0.007 -3.936", "Al -0.007 -3.936 2.433", "Al -3.936 2.433 -0.007"]}, "Pt on the Al site": {"place in the crystal, Å": [4.119, 4.119, 4.119], "nearest atoms, from there": ["Pt -0.023 -0.023 -0.023", "Pt 1.584 1.584 1.584", "Pt 0.018 -0.984 2.567", "Pt -0.984 2.567 0.018", "Pt 2.567 0.018 -0.984", "Pt -2.58 -0.031 -0.973", "Pt -0.973 -2.58 -0.031", "Pt -0.031 -0.973 -2.58", "Al -2.352 -0.899 1.456", "Al -0.899 1.456 -2.352", "Al 1.456 -2.352 -0.899", "Al -0.873 1.48 2.359", "Al 2.359 -0.873 1.48", "Al 1.48 2.359 -0.873", "Pt -3.358 1.519 1.503", "Pt 1.503 -3.358 1.519", "Pt 1.519 1.503 -3.358", "Al -0.93 -3.37 2.44", "Al -3.37 2.44 -0.93", "Al 2.44 -0.93 -3.37", "Al -0.931 -3.386 -2.469", "Al -2.469 -0.931 -3.386", "Al -3.386 -2.469 -0.931", "Pt -2.429 0.019 3.936", "Pt 0.019 3.936 -2.429", "Pt 3.936 -2.429 0.019"]}}, "run_times": ["r²SCAN relaxation of the perfect crystal (8 atoms): 20 s on 8 vCPUs (Intel Xeon).", "r²SCAN relaxations from several starts, without symmetry, in the DFT code, 6 runs (63 to 65 atoms): 327 to 1,450 s each on 16 vCPUs (AMD EPYC).", "r²SCAN search for lower electronic states in the DFT code, 6 runs (63 to 65 atoms): 246 to 328 s each on 16 vCPUs (AMD EPYC).", "PBEsol stresses of the perfect crystal, for its volume, in the DFT code (8 atoms): 42 s on 8 vCPUs (AMD EPYC).", "PBEsol search for lower electronic states in the DFT code, 6 runs (63 to 65 atoms): 143 to 199 s each on 16 vCPUs (AMD EPYC).", "RPBE stresses of the perfect crystal, for its volume, in the DFT code (8 atoms): 42 s on 8 vCPUs (AMD EPYC).", "RPBE search for lower electronic states in the DFT code, 6 runs (63 to 65 atoms): 133 to 285 s each on 16 vCPUs (AMD EPYC, Intel Xeon).", "r²SCAN relaxation, 6 runs (215 to 217 atoms): 320 to 460 s each on 16 vCPUs (AMD EPYC).", "r²SCAN residual resistivity in the DFT code, 16 runs (63 to 217 atoms): 199 to 1,355 s each on 16 vCPUs (AMD EPYC).", "PBEsol residual resistivity in the DFT code, 6 runs (215 to 217 atoms): 497 to 1,651 s each on 16 vCPUs (AMD EPYC).", "RPBE residual resistivity in the DFT code, 6 runs (215 to 217 atoms): 455 to 1,280 s each on 16 vCPUs (AMD EPYC).", "LAK stresses of the perfect crystal, for its volume, in the DFT code (8 atoms): 61 s on 8 vCPUs (AMD EPYC).", "LAK residual resistivity in the DFT code, 6 runs (215 to 217 atoms): 540 to 657 s each on 16 vCPUs (AMD EPYC).", "r²SCAN+SOC residual resistivity in the DFT code, 6 runs (63 to 65 atoms): 678 to 1,591 s each on 16 vCPUs (AMD EPYC).", "r²SCAN single point on the perfect supercell in the DFT code, 2 runs (64 to 216 atoms): 20 to 72 s each on 16 vCPUs (AMD EPYC).", "PBEsol single point on the perfect supercell in the DFT code (216 atoms): 52 s on 16 vCPUs (AMD EPYC).", "RPBE single point on the perfect supercell in the DFT code (216 atoms): 52 s on 16 vCPUs (AMD EPYC).", "r²SCAN stresses of the perfect crystal, for its volume, in the DFT code (8 atoms): 42 s on 8 vCPUs (AMD EPYC)."]}